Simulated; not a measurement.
{"formula": "Ni15PtZn4", "space_group": "P4/mmm", "property": "magnetocrystalline anisotropy and orbital moments", "method": {"name": "r²SCAN with spin–orbit coupling, in the projected form, by second variation, summed by tetrahedra, without the spins' canting", "program": "dft", "known_error": "On 20 ferromagnetic metals in our tests, given their measured structures and orders, it had the measured easy direction for 16 and the anisotropy constant within a factor of two for 10, but another order can reverse its sign. r²SCAN has no unique form for spins that can tilt. On 60 random magnets with small cells, in the DFT code but with smearing, older PAW data and coarser k-meshes, the spin–orbit part in its multicollinear form, which we trust less, differed from the projected form's by a median of 21%, and had the other sign for 6."}, "notes": ["With so heavy an element, second variation can be a third off a self-consistent result.", "The anisotropy is for 0 K, and includes the dipolar energy. We haven't tested the orbital moments against measurements.", "An element's sites are numbered as they come in the structure.", "The remaining notes are on the crystal's structure and ground state.", "r²SCAN can give a metal moments that are too large, or that the real one lacks, and can choose the wrong order."], "caution": "Some of these results are doubtful; see the notes after them.", "values": {"anisotropy_constant_MJ_per_m3": 0.21, "anisotropy_energy_meV_per_magnetic_atom": 0.02, "easy_axis": "c", "direction_is_clear_of_the_k_point_error": false, "spin_magnetisation_T": 0.42, "orbital_moments_μB": {"spins along c": {"Ni1": 0.008, "Ni2": 0.03, "Ni3": 0.039, "Ni4": 0.043, "Ni5": 0.041, "Ni6": 0.029, "Pt": 0.097}, "spins along a": {"Ni1": 0.041, "Ni2": 0.035, "Ni3": 0.043, "Ni4": 0.033, "Ni5": 0.025, "Ni6": 0.031, "Pt": 0.124}}}, "structure": {"cell": {"a": 3.564, "c": 17.606}, "sites": [["Ni", "1a", 0, 0, 0], ["Ni", "2e", 0, 0.5, 0.5], ["Ni", "2g", 0, 0, 0.2028], ["Ni", "2g", 0, 0, 0.401], ["Ni", "4i", 0, 0.5, 0.1034], ["Ni", "4i", 0, 0.5, 0.3021], ["Pt", "1c", 0.5, 0.5, 0], ["Zn", "2h", 0.5, 0.5, 0.2039], ["Zn", "2h", 0.5, 0.5, 0.4011]], "relaxed_in": "r²SCAN", "starting_structure": "a calculated one from the Alexandria database"}, "ground_state": {"method": "r²SCAN", "program": "dft", "energy_above_hull_meV_per_atom": 41, "magnetic_order": "ferromagnetic"}, "notes_on_the_results": {"notes": ["Spin–orbit coupling is added to the collinear state by second variation. In r²SCAN the spin moments within atomic spheres are Ni1 0.74, Ni2 0.50, Ni3 0.57, Ni4 0.53, Ni5 0.68, Ni6 0.50, Pt 0.37, Zn1 −0.03 μB. The magnetic atoms are taken to be those of Ni1, Ni2, Ni3, Ni4, Ni5 and Ni6.", "The easy axis comes out as c. Spins at right angles to it, along a, cost 0.0198 meV per magnetic atom more, so K = 0.213 MJ/m³, to within about 0.208 from the k-points and how they are summed. K is too near its error, so which direction is easier isn't settled.", "In meV per magnetic atom, the energy along a less that along c is made of −0.0187 from spin–orbit coupling in second variation with smearing, +0.0388 from removing the smearing and −0.0003 from the dipolar fields between the atoms (without a sample's shape). Half the change in each element's spin–orbit energy is Ni −0.0065, Pt −0.0612, Zn −0.0016. That splits what two elements cause together equally between them, and would add up to the first part if second order were exact. Here the shares add up to −0.0693, which is far from it, so they are at best a rough guide to which element causes the anisotropy.", "Orbital moments are means over a site's atoms, projected on orthogonalised (Löwdin) atomic orbitals, in second variation, and positive where parallel to the atom's spin.", "The anisotropy field 2|K|/M would be 1.27 T and the hardness 1.23, but no field, magnetic hardness or energy product is given as a value, since K's sign isn't settled.", "The dipolar part is summed over the spin density of the run without spin–orbit coupling. It leaves out each atom's field on itself, taking an atom to be all the points that lie nearest to it.", "In its projected form, r²SCAN sees the spin density only along the direction that is being tested, so a tilt of the spins away from that direction has no exchange field. Symmetry lets the spins cant when they lie along some of these directions. The projected form leaves out the energy of that canting, which can exceed the whole anisotropy, and reverse its sign.", "By the DFT code's own check, second variation's spin–orbit part may be off even in sign, through terms of higher order in the coupling or too coarse a k-mesh.", "The finest k-mesh has 9,801 points. The directions' energies are summed on it by tetrahedra, which have no smearing but converge more slowly with the k-mesh. The density, the spin and orbital moments and the elements' shares have a Gaussian smearing of 0.1 eV. The PAW data and the cutoff, of 627 eV, are the defaults of the DFT code."]}, "run_times": {"this_property": ["r²SCAN single point (20 atoms, 363 k-points, spin-polarised): 56 s on 8 vCPUs (Intel Xeon).", "NumPy and SciPy, dipolar sum over the spin density: 11 s on 8 vCPUs (Intel Xeon).", "r²SCAN single point with force-theorem magnetic anisotropy, continued from the converged state, 2 runs (20 atoms, 363 k-points, spin-polarised): 11 min (2,904-point k-mesh for the non-self-consistent bands) and 21 min (9,801-point k-mesh for the non-self-consistent bands) on 8 vCPUs (Intel Xeon).", "Together these used 4.4 vCPU-hours."]}}